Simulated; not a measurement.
{"formula": "Ba2Mg4AgSn3", "space_group": "P-4m2", "property": "relaxed structure and formation energy", "method": {"name": "r²SCAN", "program": "dft", "known_error": "On alloys and other crystals with few anions or none in our tests, it missed measured formation enthalpies by 0.05 eV per atom and volumes by 1.5% on average. Its competing phases and elements may have used any of our builds. Put on one zero, their energies agreed within 0.13 meV per atom in nine of ten, but about one magnetic run in fifty ended in another state."}, "notes": ["A learned potential took the relaxation's first steps, and DFT finished it. No distortion of lower symmetry was looked for, except any that an order of spins or orbitals brings, so the crystal may be unstable against one.", "The values with spin–orbit coupling rest on a further run, with no atom moved. All the others leave it out.", "The hull is built from a list of measured and predicted phases of these elements, in the same method. Most of those were relaxed by a learned potential and then loosely by DFT, which in a few left the potential's cell as it was.", "In our tests the cohesive energies of 22 transition metals missed by 0.4 eV per atom on average, and a compound carries its elements' errors in proportion.", "The states at the Fermi level are averaged over about 0.1 eV.", "A label such as Mg1 counts that element's sites, in the structure's order.", "The formation energy is relative to bcc Ba, hcp Mg, fcc Ag and grey Sn.", "Our list of phases has no other structure of this formula, so none was compared.", "r²SCAN puts grey tin, the reference for Sn, about 0.1 eV per atom too far below white tin, the metal (against the real difference in Mehl et al., arXiv:2010.07168). So a metal's formation energy can be about 0.1 eV too high for each Sn atom, as our fit to measured intermetallics also finds, with a wide scatter. That changes its energy above the hull only where elemental Sn is a competing phase."], "values": {"formation_energy_eV_per_atom": -0.489, "energy_above_hull_meV_per_atom": 52, "cohesive_energy_eV_per_atom": 2.85, "band_gap_eV": 0.0, "states_at_fermi_level_per_eV_per_atom": 0.39, "unenhanced_sommerfeld_coefficient_mJ_per_K2_per_mol_of_atoms": 0.91, "density_g_per_cm3": 4.84, "volume_Å3_per_atom": 28.67, "magnetic_order": "none", "formation_energy_with_spin_orbit_eV_per_atom": -0.491, "band_gap_with_spin_orbit_eV": 0.0, "states_at_fermi_level_with_spin_orbit_per_eV_per_atom": 0.37, "dimensions_of_bonding": 3, "is_polar": false, "nearest_neighbours_Å": {"Mg–Ag": 2.84, "Mg–Sn": 2.84, "Ba–Sn": 3.74}, "neighbours": {"Ba": "6 Sn (4 at 3.74 and 2 at 3.80 Å), 8 Mg (4 at 3.79 and 4 at 3.89 Å) and 2 Ag at 3.80 Å", "Mg1 and Mg2": "4 Sn at 2.96 Å, 4 Mg at 3.49 Å and 4 Ba at 3.89 Å", "Mg3": "2 Ag at 2.84 Å, 3 Sn (2 at 2.84 and 1 at 2.85 Å) and 4 Ba at 3.79 Å", "Ag": "4 Mg at 2.84 Å, 4 Sn at 3.49 Å and 4 Ba at 3.80 Å", "Sn1": "4 Mg at 2.84 Å, 4 Ag at 3.49 Å and 4 Ba at 3.80 Å [distorted cuboctahedron]", "Sn2": "5 Mg (1 at 2.85 and 4 at 2.96 Å) and 4 Ba at 3.74 Å"}, "lowest_mixture_of_other_formulas": [{"formula": "BaMg2Sn2", "space_group": "P4/nmm", "share_of_atoms": 0.5, "formation_energy_eV_per_atom": -0.578, "structure_is_from": "the Materials Project"}, {"formula": "BaMgSn", "space_group": "P4/nmm", "share_of_atoms": 0.3, "formation_energy_eV_per_atom": -0.699}, {"formula": "MgAg", "space_group": "Pm-3m", "share_of_atoms": 0.2, "formation_energy_eV_per_atom": -0.211, "structure_is_from": "the Materials Project"}], "energy_above_that_mixture_meV_per_atom": 52}, "structure": {"cell": {"a": 4.929, "c": 11.8}, "sites": [["Ba", "2g", 0, 0.5, 0.2549], ["Mg", "1a", 0, 0, 0], ["Mg", "1b", 0.5, 0.5, 0], ["Mg", "2g", 0, 0.5, 0.6198], ["Ag", "1c", 0.5, 0.5, 0.5], ["Sn", "1d", 0, 0, 0.5], ["Sn", "2g", 0, 0.5, 0.8609]], "relaxed_in": "r²SCAN", "before_relaxation": {"source": "a calculated one from the Alexandria database", "space_group": "P-4m2", "cell": {"a": 4.934, "c": 11.922}, "sites": [["Ba", "2g", 0, 0.5, 0.2544], ["Mg", "1a", 0, 0, 0], ["Mg", "1b", 0.5, 0.5, 0], ["Mg", "2g", 0, 0.5, 0.6211], ["Ag", "1c", 0.5, 0.5, 0.5], ["Sn", "1d", 0, 0, 0.5], ["Sn", "2g", 0, 0.5, 0.8609]]}}, "notes_on_the_results": {"notes": ["No moments survive from a start with parallel spins."]}, "run_times": {"relaxation_and_ground_state": ["The learned potential PET-MAD, first guess at the structure, which DFT may not use (10 atoms): 21 s on 4 vCPUs (AMD EPYC).", "r²SCAN single point, 4 runs (10 atoms): from 11 s (100 k-points, light settings) to 23 s (294 k-points) on 4 vCPUs (AMD EPYC), summing to 64 s.", "r²SCAN relaxation, 2 runs (10 atoms, 5 steps): 8 s (128 k-points) and 19 s (294 k-points) on 16 vCPUs (AMD EPYC).", "r²SCAN single point with band energies (10 atoms, 192 k-points, bands at 102 k-points): 17 s on 16 vCPUs (AMD EPYC).", "r²SCAN single point with density of states (10 atoms, 72 k-points, 576-point k-mesh for the density of states): 29 s on 4 vCPUs (AMD EPYC).", "r²SCAN+SOC single point with density of states (10 atoms, 72 k-points, 576-point k-mesh for the density of states): 35 s on 16 vCPUs (AMD EPYC).", "Together these used 29 vCPU-minutes."]}}